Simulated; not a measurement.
{"formula": "FeTi3(PO4)6", "space_group": "R3", "property": "band gap and magnetic moments under pressure", "method": {"name": "r²SCAN+U (U = 2.5 eV on Fe and 1.4 eV on Ti), from cells of slightly less and more volume with the shape and atoms relaxed, at 0 K", "program": "dft", "known_error": "In our tests of r²SCAN on nine mostly stiff crystals without moments, the gap's dE/d ln V was on average 1.0 eV from the measured one and its dE/dP 7 meV per GPa, though a soft crystal's error per GPa can be many times that, and those tests say nothing of a magnet's slopes."}, "notes": ["The remaining notes are on the crystal's structure and ground state.", "In our tests on oxides, the gap in r²SCAN with a U missed measured ones by 0.5 eV on average, and was about as often too wide as too narrow.", "r²SCAN+U can choose the wrong magnetic order, or give one to a crystal that really has none."], "caution": "Some of these results are doubtful; see the notes after them.", "structure": {"cell": {"a": 8.565, "c": 21.805}, "sites": [["Fe", "3a", 0, 0, -0.0004], ["Ti", "3a", 0, 0, 0.2181], ["Ti", "3a", 0, 0, 0.4967], ["Ti", "3a", 0, 0, 0.7158], ["P", "9b", 0.0002, 0.2849, 0.1079], ["P", "9b", -0.0028, 0.7164, 0.607], ["O", "9b", 0.0023, 0.8165, 0.2682], ["O", "9b", 0.0029, 0.8181, 0.5492], ["O", "9b", 0.0598, 0.2103, 0.7641], ["O", "9b", 0.0429, 0.2079, 0.0512], ["O", "9b", 0.1756, 0.7115, 0.3299], ["O", "9b", 0.1464, 0.4819, 0.1143], ["O", "9b", 0.1552, 0.4766, 0.8318], ["O", "9b", 0.1825, 0.7351, 0.6168]], "relaxed_in": "r²SCAN+U (U = 2.5 eV on Fe and 1.4 eV on Ti)", "starting_structure": "a calculated one from the Materials Project"}, "values": {"gap_slope_with_pressure_meV_per_GPa": null, "gap_slope_with_log_volume_eV": null, "least_direct_gap_slope_with_log_volume_eV": null, "log_moment_slope_with_log_volume": 0.07, "hydrostatic_bulk_modulus_GPa": 42.6}, "ground_state": {"method": "r²SCAN+U", "program": "dft", "energy_above_hull_meV_per_atom": 90, "band_gap_eV": 0.09, "magnetic_order": "ferromagnetic"}, "notes_on_the_results": {"notes": ["With 1% less and more volume (steps of 0.01 in ln V), and the shape and atoms relaxed, in the same magnetic order, the pressure changes by +0.43 and −0.42 GPa, which is a bulk modulus of 42.6 GPa. Each 1% of volume changes a by 0.23% and c by 0.54%.", "The r²SCAN+U gap changes by −3 meV when squeezed and by −31 meV when stretched. Those make no single slope. The squeezed side alone gives a dE/d ln V of 0.29 eV and the stretched side −3.13, and neither counts as a result.", "The least direct gap changes by +8 meV when squeezed and by −32 meV when stretched. Those make no single slope. The squeezed side alone gives a dE/d ln V of −0.84 eV and the stretched side −3.20, and neither counts as a result.", "The integral of the spin density's size, which is 0.25 μB per atom, changes by −0.06% when squeezed and by +0.08% when stretched, so d ln m/d ln V is 0.07. The net moment doesn't change.", "Its elastic constants give a hydrostatic bulk modulus of 45.1 GPa instead, so the modulus and any slopes are rough.", "The remaining notes are on the crystal's structure and ground state.", "The Fe ions lie on a symmetry axis and, by a rough count from the net moment, may have their d level partly filled. Uniform strains that split it led to no clearly lower state, but no run started from a Jahn–Teller distortion that alternates from ion to ion. So r²SCAN+U could have missed a gap that needs such a distortion, or an order of the orbitals or charges."]}, "run_times": {"this_property": ["r²SCAN+U relaxation in a fixed cell, 7 runs (34 atoms, 6×6×6 k-mesh, spin-polarised): from 94 s (2 steps) to 5.2 min (9 steps) on 16 vCPUs (AMD EPYC), summing to 23 min.", "r²SCAN+U single point with band energies, 3 runs (34 atoms, 6×6×6 k-mesh, bands at 93 k-points, spin-polarised): 1.7 to 2.1 min each on 16 vCPUs, summing to 5.7 min.", "Together these used 7.6 vCPU-hours."]}}